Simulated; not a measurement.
{"formula": "FeAl", "space_group": "Pm-3m", "property": "the elastic constants, and the bulk, shear and Young's moduli", "method": {"name": "small strains, starting from the crystal as relaxed in PBE", "program": "our DFT code", "run_in": "PBE", "as_run": ["Our DFT code strained the relaxed crystal, in PBE."], "in_general": "The cell is strained slightly along each independent direction, its atoms are relaxed, and the elastic constants are read from the stresses, in the ground state's own method and magnetic order. The moduli are Hill's means for a dense polycrystal at 0 K. They say how a perfect crystal gives at first, and nothing of when it yields or breaks. Our DFT code, VASP or ABINIT gives the forces and stresses, and our own scripts fit the constants to them. Outside our DFT code they also relax the atoms, and they correct VASP's stress for its cutoff."}, "notes": ["Our DFT code strained the relaxed crystal, in PBE."], "structure": {"cell": {"a": 2.875}, "sites": [["Fe", "1a", 0, 0, 0], ["Al", "1b", 0.5, 0.5, 0.5]], "relaxed_in": "PBE", "starting_structure": "a measured one from the Crystallography Open Database"}, "values": {"bulk_modulus_in_GPa": 177, "shear_modulus_in_GPa": 97, "Young's_modulus_in_GPa": 246}, "notes_on_the_results": {"notes": ["Elastic constants in GPa (atoms relaxed under strains of about 2%): C₁₁ = 252, C₁₂ = 139, C₄₄ = 140.", "A polycrystal, by Hill's mean: bulk modulus 177 GPa, shear modulus 97.1 GPa, Young's modulus 246 GPa, Poisson's ratio 0.27."]}, "run_times": {"this_calculation": ["Our DFT code, PBE relaxation in a fixed cell for the elastic constants, 2 runs (2 atoms, 28×28×28 k-mesh, spin-polarised, 1 step): 11 to 12 s each on 16 vCPUs (AMD EPYC).", "Our DFT code, PBE relaxation in a fixed cell for the elastic constants (2 atoms, 28×28×28 k-mesh, spin-polarised, 1 step): 8 s on 4 vCPUs (AMD EPYC).", "Together these used 6.7 vCPU-minutes."]}}